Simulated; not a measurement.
{"series": "Ions by the loss of I from BClₙI, in the gas", "what_changes": "the number of Cl ligands, n", "about": "These values are gathered from the members' own records, and the series may have further members that aren't given here. A pair of members is compared in the methods that have both. The methods disagree on it if two put it in opposite orders, each by more than any stated margin, and it's otherwise too close to tell if one is within that margin. Signs are counted likewise. A percentage is null where the mean size is within the margin. Agreement between methods doesn't show that they're right.", "quantities": [{"quantity": "the threshold at 0 K of dissociative attachment, with the electron on what is lost, in eV", "methods_and_checks": ["A threshold is the least energy that an electron has to bring for the parts at rest, with no barrier or resonance calculated, and a negative one means that the step gives out energy. Single points in PySCF, in a triple-zeta basis with diffuse functions (quadruple zeta for CCSD(T)), on ωB97X-D3(BJ) structures, with a shared spin–orbit shift and, unless the value is vertical, zero-point energy. A member may never have been made. Each ion has the lowest form that any start reached. Other isomers weren't searched for, and may lie lower. Thresholds of attachment aren't checked against measurements."], "members": [{"member": "e⁻ + BI → B + I⁻", "ωB97M-V": 0.43, "PBE0-D3(BJ)": 0.51, "r²SCAN-D4": 0.47, "B2GP-PLYP-D3(BJ)": 0.4, "CCSD(T)": 0.41}, {"member": "e⁻ + BClI → BCl + I⁻", "ωB97M-V": -1.24, "PBE0-D3(BJ)": -0.74, "r²SCAN-D4": -0.68, "B2GP-PLYP-D3(BJ)": -0.95, "CCSD(T)": -1.24}, {"member": "e⁻ + BCl2I → BCl2 + I⁻", "ωB97M-V": 0.49, "PBE0-D3(BJ)": 0.44, "r²SCAN-D4": 0.29, "B2GP-PLYP-D3(BJ)": 0.47, "CCSD(T)": 0.42}], "agreement": {"margin": 0.05, "all methods": {"on_each_member's_sign": {"agree": 3, "disagree": 0}, "on_each_pair's_order": {"agree": 2, "disagree": 1}}, "PBE0-D3(BJ) against ωB97M-V": {"on_each_member's_sign": {"agree": 3, "disagree": 0}, "on_each_pair's_order": {"agree": 2, "disagree": 1}, "mean_difference": 0.177, "mean_absolute_difference_as_percent_of_the_mean_size": 29.2, "mean_absolute_difference_in_changes_between_members_as_percent_of_their_mean_size": 31.8}, "r²SCAN-D4 against ωB97M-V": {"on_each_member's_sign": {"agree": 3, "disagree": 0}, "on_each_pair's_order": {"agree": 2, "disagree": 1}, "mean_difference": 0.133, "mean_absolute_difference_as_percent_of_the_mean_size": 37.0, "mean_absolute_difference_in_changes_between_members_as_percent_of_their_mean_size": 43.9}, "B2GP-PLYP-D3(BJ) against ωB97M-V": {"on_each_member's_sign": {"agree": 3, "disagree": 0}, "on_each_pair's_order": {"agree": 3, "disagree": 0}, "mean_difference": 0.08, "mean_absolute_difference_as_percent_of_the_mean_size": 15.7, "mean_absolute_difference_in_changes_between_members_as_percent_of_their_mean_size": 18.5}, "CCSD(T) against ωB97M-V": {"on_each_member's_sign": {"agree": 3, "disagree": 0}, "on_each_pair's_order": {"agree": 2, "disagree": 0, "too_close_to_tell": 1}, "mean_difference": -0.03, "mean_absolute_difference_as_percent_of_the_mean_size": 4.2, "mean_absolute_difference_in_changes_between_members_as_percent_of_their_mean_size": 4.0}}}, {"quantity": "the threshold at 0 K of dissociative ionisation, in eV", "methods_and_checks": ["A threshold is the least energy that an electron has to bring for the parts at rest, with no barrier or resonance calculated, and a negative one means that the step gives out energy. Single points in PySCF, in a triple-zeta basis with diffuse functions (quadruple zeta for CCSD(T)), on ωB97X-D3(BJ) structures, with a shared spin–orbit shift and, unless the value is vertical, zero-point energy. A member may never have been made. Each ion has the lowest form that any start reached. Other isomers weren't searched for, and may lie lower. The check that follows covers only the members that are marked as within it. On 16 measured thresholds of dissociative ionisation (of halomethanes, three hydrides and three carbonyls), ωB97M-V is off by a mean of 0.25 eV (2.1%), which passes the limit of 3% that was set beforehand, as do its trends."], "members": [{"member": "e⁻ + BI → B⁺ + I + 2 e⁻", "ωB97M-V": 11.6, "PBE0-D3(BJ)": 12.12, "r²SCAN-D4": 12.24, "B2GP-PLYP-D3(BJ)": 11.77, "CCSD(T)": 11.59}, {"member": "e⁻ + BClI → BCl⁺ + I + 2 e⁻", "ωB97M-V": 11.63, "PBE0-D3(BJ)": 11.94, "r²SCAN-D4": 11.88, "B2GP-PLYP-D3(BJ)": 11.7, "CCSD(T)": 11.69}, {"member": "e⁻ + BCl2I → BCl2⁺ + I + 2 e⁻", "ωB97M-V": 10.61, "PBE0-D3(BJ)": 10.85, "r²SCAN-D4": 10.77, "B2GP-PLYP-D3(BJ)": 10.69, "CCSD(T)": 10.7}], "agreement": {"margin": 0.05, "all methods": {"on_each_member's_sign": {"agree": 3, "disagree": 0}, "on_each_pair's_order": {"agree": 2, "disagree": 1}}, "PBE0-D3(BJ) against ωB97M-V": {"on_each_member's_sign": {"agree": 3, "disagree": 0}, "on_each_pair's_order": {"agree": 2, "disagree": 0, "too_close_to_tell": 1}, "mean_difference": 0.357, "mean_absolute_difference_as_percent_of_the_mean_size": 3.2, "mean_absolute_difference_in_changes_between_members_as_percent_of_their_mean_size": 27.5}, "r²SCAN-D4 against ωB97M-V": {"on_each_member's_sign": {"agree": 3, "disagree": 0}, "on_each_pair's_order": {"agree": 2, "disagree": 0, "too_close_to_tell": 1}, "mean_difference": 0.35, "mean_absolute_difference_as_percent_of_the_mean_size": 3.1, "mean_absolute_difference_in_changes_between_members_as_percent_of_their_mean_size": 47.1}, "B2GP-PLYP-D3(BJ) against ωB97M-V": {"on_each_member's_sign": {"agree": 3, "disagree": 0}, "on_each_pair's_order": {"agree": 2, "disagree": 0, "too_close_to_tell": 1}, "mean_difference": 0.107, "mean_absolute_difference_as_percent_of_the_mean_size": 0.9, "mean_absolute_difference_in_changes_between_members_as_percent_of_their_mean_size": 9.8}, "CCSD(T) against ωB97M-V": {"on_each_member's_sign": {"agree": 3, "disagree": 0}, "on_each_pair's_order": {"agree": 2, "disagree": 0, "too_close_to_tell": 1}, "mean_difference": 0.0467, "mean_absolute_difference_as_percent_of_the_mean_size": 0.5, "mean_absolute_difference_in_changes_between_members_as_percent_of_their_mean_size": 9.8}}}, {"quantity": "the threshold at 0 K of dissociative attachment, with the electron on what remains, in eV", "methods_and_checks": ["A threshold is the least energy that an electron has to bring for the parts at rest, with no barrier or resonance calculated, and a negative one means that the step gives out energy. Single points in PySCF, in a triple-zeta basis with diffuse functions (quadruple zeta for CCSD(T)), on ωB97X-D3(BJ) structures, with a shared spin–orbit shift and, unless the value is vertical, zero-point energy. A member may never have been made. Each ion has the lowest form that any start reached. Other isomers weren't searched for, and may lie lower. Thresholds of attachment aren't checked against measurements."], "members": [{"member": "e⁻ + BI → B⁻ + I", "ωB97M-V": 3.03, "PBE0-D3(BJ)": 3.02, "r²SCAN-D4": 2.9, "B2GP-PLYP-D3(BJ)": 3.09, "CCSD(T)": 3.1}, {"member": "e⁻ + BClI → BCl⁻ + I", "ωB97M-V": 1.82, "PBE0-D3(BJ)": 2.11, "r²SCAN-D4": 2.13, "B2GP-PLYP-D3(BJ)": 2.03, "CCSD(T)": 1.82}, {"member": "e⁻ + BCl2I → BCl2⁻ + I", "ωB97M-V": 1.98, "PBE0-D3(BJ)": 2.24, "r²SCAN-D4": 2.2, "B2GP-PLYP-D3(BJ)": 2.16, "CCSD(T)": 1.93}], "agreement": {"margin": 0.05, "all methods": {"on_each_member's_sign": {"agree": 3, "disagree": 0}, "on_each_pair's_order": {"agree": 3, "disagree": 0}}, "PBE0-D3(BJ) against ωB97M-V": {"on_each_member's_sign": {"agree": 3, "disagree": 0}, "on_each_pair's_order": {"agree": 3, "disagree": 0}, "mean_difference": 0.18, "mean_absolute_difference_as_percent_of_the_mean_size": 8.2, "mean_absolute_difference_in_changes_between_members_as_percent_of_their_mean_size": 24.8}, "r²SCAN-D4 against ωB97M-V": {"on_each_member's_sign": {"agree": 3, "disagree": 0}, "on_each_pair's_order": {"agree": 3, "disagree": 0}, "mean_difference": 0.133, "mean_absolute_difference_as_percent_of_the_mean_size": 9.7, "mean_absolute_difference_in_changes_between_members_as_percent_of_their_mean_size": 36.4}, "B2GP-PLYP-D3(BJ) against ωB97M-V": {"on_each_member's_sign": {"agree": 3, "disagree": 0}, "on_each_pair's_order": {"agree": 3, "disagree": 0}, "mean_difference": 0.15, "mean_absolute_difference_as_percent_of_the_mean_size": 6.6, "mean_absolute_difference_in_changes_between_members_as_percent_of_their_mean_size": 12.4}, "CCSD(T) against ωB97M-V": {"on_each_member's_sign": {"agree": 3, "disagree": 0}, "on_each_pair's_order": {"agree": 3, "disagree": 0}, "mean_difference": 0.00667, "mean_absolute_difference_as_percent_of_the_mean_size": 1.8, "mean_absolute_difference_in_changes_between_members_as_percent_of_their_mean_size": 9.9}}}]}